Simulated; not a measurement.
{"formula": "Mg6Se5S", "space_group": "C2/m", "property": "point defect", "of": {"defect": "Se vacancy", "site": ["Se", "4g", 0, 0.3331, 0]}, "method": {"name": "r²SCAN supercell at one k-point, searched from several starting structures in PBEsol, corrected for its size, and set against HSE06's band edges", "program": "VASP 6.6.1, with our DFT code for the band edges and the permittivity, and pydefect 0.10.1 for the correction", "known_error": "Seven anion vacancies' levels were 0.6 eV from measured ones on average; formation energies were 0.5 eV off for Schottky and Frenkel pairs, nearly all in halides, and a like calculation of neutral oxygen vacancies was 0.8 eV off."}, "notes": ["Charges from +2 to 0 were calculated, in a supercell of 48 atoms whose images lie 10.2 Å apart. There, at one mean-value k-point, away from Γ, VASP relaxed nine defect structures with PBEsol, and then, with r²SCAN, the best at each charge that the defect held. A relaxation stops, often at its first step in the second functional, once it is predicted to gain under 4 meV more in the first or 8 meV in the second, and that gain is counted. One that runs out of steps may have up to 50 meV left. The size correction (after Kumagai and Oba) uses a static permittivity of 17.1 to 17.2 by axis. Of three sites it is on the one that is lowest at a charge of +2, by 0.03 and 0.16 eV in PBEsol. Its other charges were started only there, and on another site its levels may differ.", "Aligned by the mean electrostatic potential, HSE06's valence-band top lies 0.34 eV below r²SCAN's, and its conduction-band bottom 0.10 eV below r²SCAN's, whose gap is 2.54 eV with the supercell's settings. Unless it is said below, a deep level stays put while those edges move, so its depth changes by that edge's shift.", "The remaining notes are on the crystal's structure and ground state.", "The gap in r²SCAN is typically 20 to 30% too narrow, by our tests."], "caution": "Some of these results are doubtful; see the notes after them.", "structure": {"cell": {"a": 6.65, "b": 11.519, "c": 6.648, "beta": 109.47}, "sites": [["Mg", "4i", 0.2573, 0, 0.7463], ["Mg", "8j", 0.2447, 0.3375, 0.7469], ["Se", "2a", 0, 0, 0], ["Se", "4g", 0, 0.3331, 0], ["Se", "4h", 0, 0.1669, 0.5], ["S", "2d", 0, 0.5, 0.5]], "relaxed_in": "r²SCAN", "starting_structure": "a calculated one from the Alexandria database"}, "values": {"host_band_gap_eV": 2.78, "stable_charges": [2, 1, 0], "further_charges_may_be_stable": true, "transition_levels": [{"charges": "+2/+1", "above_valence_band_eV": 2.13, "below_conduction_band_eV": 0.65}, {"charges": "+1/0", "above_valence_band_eV": 2.31, "below_conduction_band_eV": 0.47}], "formation_energy_with_fermi_level_at_valence_band_top_eV": {"+2": -2.83, "+1": -0.7, "0": 1.61}, "formation_energy_with_fermi_level_in_mid_gap_eV": -0.05, "growth_for_these_energies": {"favours_the_defect": "most", "chemical_potentials_from_elements_at_0_K_eV": {"Se": -2.95}, "in_equilibrium_with": ["the phases into which the crystal would decompose, in its place", "elemental Mg", "solid MgSe from the Materials Project"]}, "opposite_growth": {"chemical_potentials_from_elements_at_0_K_eV": {"Se": -0.03}, "in_equilibrium_with": ["the phases into which the crystal would decompose, in its place", "solid MgSe from the Materials Project", "solid MgSe₂ from the Materials Project"], "adds_to_formation_energy_eV": 2.91}, "unpaired_electrons": {"+2": 0, "+1": 1, "0": 0}, "capture_of_a_carrier": {"charge_before": 1, "captures": "hole", "zero_phonon_line_eV": 2.13, "relaxation_energy_eV": 0.83, "mean_phonon_energy_meV": 30, "huang_rhys_factor": 28.2, "classical_barrier_to_nonradiative_capture_eV": 0.5, "emission_peak_if_radiative_eV": 1.3, "emission_width_at_300_K_eV": 0.51}}, "ground_state": {"method": "r²SCAN", "program": "our DFT code", "energy_above_hull_meV_per_atom": 16, "magnetic_order": "none"}, "notes_on_the_results": {"notes": ["At a charge of +2, its 6 nearest Mg (at first 2.70 to 2.77 Å away) move about 0.3 Å outwards. At a charge of +1, with one unpaired electron and 50% of the atoms' spin on four Se and four Mg, its 6 nearest Mg (at first 2.70 to 2.77 Å away) move about 0.1 Å outwards. At a charge of 0, its 6 nearest Mg (at first 2.70 to 2.77 Å away) move by up to 0.2 Å inwards.", "These energies put the crystal 16 meV per atom above its competing phases of other formulas, which is within the functional's error, so it is taken as level with them, which narrows the chemical potentials' range or fixes them.", "At a charge of +1 the defect can capture a hole from the valence-band top, which frees 2.13 eV. The atoms then move, by 2.9 amu^½ Å in mass-weighted distance, and give 0.83 eV to phonons, so the emission peaks at 1.30 eV. Of that relaxation, 0.32 eV is the correction for the cell's size, mostly for the ions' polarisation beyond it. The motion and its forces are only those within the cell. By the forces that set off that motion, the phonons' mean energy is 30 meV, and so the Huang–Rhys factor is 28. That makes the band 0.37 eV wide at half its height in the cold, and 0.51 eV at 300 K. The two states' parabolas cross 0.50 eV up, which is the classical barrier to capture without light. Any error in HSE06's gap passes into these energies. Stiff modes rule the phonons' mean energy, so the Huang–Rhys factor is a lower bound. In our tests in GaN, this method's emission peaks were 0.15 to 0.9 eV too low.", "No run was made at a negative charge, since the search stops where PBEsol shows no level of the defect's own for more electrons, so such a state isn't ruled out.", "With the Fermi level less than 1.42 eV above the valence-band top its energy is below zero, so it would form until it had pushed the Fermi level back.", "The charge +1 is stable by only 0.09 eV, which is within this method's error, so it may not be stable at all. HSE06 often makes so wide a gap too narrow, by a few tenths of an eV or, in the widest, by over 2 eV, so levels may lie further from one edge or both than is given, and one just inside the true gap may be missed. The edges' error also passes into the formation energies of charged states, and of those with a shallow or localised carrier."]}, "run_times": {"this_property": ["Our DFT code, r²SCAN single point (12 atoms, 36 k-points): 6 s on 4 vCPUs (AMD EPYC).", "Our DFT code, HSE06 single point with band energies (12 atoms, 36 k-points, bands at 2 k-points): 66 s on 16 vCPUs (AMD EPYC).", "Our DFT code, r²SCAN single point with band energies (12 atoms, 100 k-points, bands at 4 k-points): 13 s on 4 vCPUs (AMD EPYC).", "Our DFT code, r²SCAN DFPT Γ-point phonons, permittivity and Born charges with their ground state (12 atoms, 4×4×4 k-mesh, further k-points of its own for the field's response): 51 s on 16 vCPUs (AMD EPYC).", "pydefect, finite-size charge corrections, 10 runs: 2 to 3 s each on 4 vCPUs (AMD EPYC), summing to 22 s.", "Its runs, timed or not, include those on the perfect crystal, and any on an element, but not those behind its hull of competing phases."]}}